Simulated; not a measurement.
{"formula": "Ba6RhPt", "space_group": "R-3", "property": "electric field gradients and quadrupole couplings", "method": {"name": "r²SCAN", "program": "our DFT code", "known_error": "In our tests on 74 crystals, none a known magnet or with a U, 83 quadrupole couplings lay typically 10% from the measured ones, but small ones can be far off, and in four salts with nearly degenerate d orbitals Fe's Mössbauer splittings were mostly 1.6 to 3 times too large."}, "notes": ["The gradients are for atoms at rest. Vzz is the tensor's principal value of largest size. A coupling is the size of eQVzz/h, for the isotope's tabulated quadrupole moment Q (Stone, IAEA, INDC(NDS)-0833, 2021). The gradients are calculated with harder PAW data than usual, which can change the gradients at elements other than Pt by about a tenth.", "Spin–orbit coupling is left out, which can move the gradients at and beside Pt. In our tests it moved some heavy elements' by next to nothing, and Bi's in Bi₂Se₃ by over half.", "The gradient at Pt is what is left of large parts that cancel. In our repeats of gradients over 0.3 × 10²¹ V/m² that passed our other checks, our DFT code's and VASP's sizes differed by over a quarter at 3 of 36 sites of Pd and 12 of 55 of Pt.", "The gradients are those of the magnetic state, whose order, uneven filling of the orbitals or slight distortion can give a site a gradient or an asymmetry that the structure's symmetry forbids. Where it makes a site's atoms differ, the largest is given. An NQR line leaves out the hyperfine field of that order, which would split it.", "The remaining notes are on the crystal's structure and ground state.", "r²SCAN can give a metal moments that are too large, or that the real one lacks, and can choose the wrong order."], "caution": "Some of these results are doubtful; see the notes after them.", "values": {"sites": {"Ba": {"Vzz_1e21_V_per_m2": -7.43, "asymmetry": 0.34, "isotope": "137Ba", "quadrupole_coupling_size_MHz": 42.4, "highest_NQR_line_MHz": 21.6}, "Rh": {"Vzz_1e21_V_per_m2": -0.19, "asymmetry": 0.0}}}, "structure": {"cell": {"a": 7.757, "c": 22.267}, "sites": [["Ba", "18f", 0.0039, 0.352, 0.7488], ["Rh", "3a", 0, 0, 0], ["Pt", "3b", 0, 0, 0.5]], "relaxed_in": "r²SCAN", "starting_structure": "a calculated one from the Alexandria database"}, "ground_state": {"method": "r²SCAN", "program": "our DFT code", "energy_above_hull_meV_per_atom": 28, "magnetic_order": "ferromagnetic", "kind_of_order_is_decided_in_this_method": false}, "notes_on_the_results": {"notes": ["By Löwdin's projections, Pt's d orbitals hold 9.19 electrons, and dxy + dx²−y² − (dxz + dyz)/2 − dz² is +0.01, with z along the axis of Vzz. These counts move charge from anions to cations, so they compare only between sites with like neighbours, and to about 0.03 electron. A positive imbalance makes Vzz more positive, but uneven p orbitals, which aren't counted, often outweigh it.", "At Ba and Rh, a coarser mesh of k-points may change the gradient by up to a quarter, or by 0.04 × 10²¹ V/m² where it is small.", "The remaining notes are on the crystal's structure and ground state.", "The magnetic order is undecided, since a rougher run with opposed spins, which are slight within the atomic spheres, ended near or below parallel spins and wasn't followed up."]}, "run_times": {"this_property": ["Our DFT code, r²SCAN single point with electric field gradients, 2 runs (8 atoms, spin-polarised, 800 eV cutoff): 7.5 min (11×11×11 k-mesh) and 28 min (448 k-points) on 16 vCPUs (AMD EPYC).", "Our DFT code, r²SCAN single point, 2 runs (8 atoms, 245 k-points, spin-polarised): 42 s to 1.8 min each on 16 vCPUs (AMD EPYC).", "Together these used 10 vCPU-hours."]}}